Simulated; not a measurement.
{"formula": "PmCmV2O8", "space_group": "I-4m2", "property": "relaxed structure and formation energy", "method": {"name": "r²SCAN", "program": "our DFT code", "known_error": "On compounds of Pa to Cm in our tests, with or without rVV10, it missed over 50 measured formation enthalpies by 0.07 to 0.08 eV per atom and 147 volumes by 2.2% on average."}, "notes": ["DFT took every step of the relaxation. No distortion of lower symmetry was looked for, except any that an order of spins or orbitals brings, so the crystal may be unstable against one.", "The values with spin–orbit coupling rest on a further run, with no atom moved and the spins started along c. All the others leave it out.", "The hull is built from a list of measured and predicted phases of these elements, in the same method. Most of those were relaxed by a learned potential and then loosely by DFT, which in a few left the potential's cell as it was.", "The density takes Pm's mass number as 145.", "The density takes Cm's mass number as 247.", "A label such as V1 counts that element's sites, in the structure's order.", "Our list of phases has no other structure of this formula, so none was compared.", "Nearly all the compounds of Cm from which the hull is built are copies of like elements' compounds, so a missing competing phase is likelier than usual.", "Pm is calculated as trivalent, with its 4f electrons held in the core, so their moment and levels are left out. Its PAW file is pslibrary's, regenerated with an added f projector that was set by agreement with VASP.", "Holding 4f in the core leaves false steps in formation energy from one lanthanide to the next. In our tests against measurement, and relative to La₂O₃, the sesquioxides in plain r²SCAN are bound too weakly by 0.4 eV for each Pr, 0.25 for Nd and 0.1 for Sm, and too strongly by up to 0.1 for Tb to Er and 0.2 for Tm. Gd's and Lu's, with 4f in the valence, are 0.15 and 0.2 too weak on that scale. The steps are smaller in alloys. The energy above the hull mostly cancels these steps. A frozen 4f shell overstates the lanthanides' contraction. In our r²SCAN tests against measured cells, insulators' volumes were typically 2% too large with Pr or Nd and 1 to 2% too small with Dy to Tm, against 0.5% too large with Y, La or Lu.", "The formation energy isn't corrected for spin–orbit coupling.", "The gap in r²SCAN is usually too narrow, but the 4f levels that are left out, above all Pr's and Tb's, can really lie inside a wide gap, and make the real one narrower still.", "With spin–orbit coupling a gap in r²SCAN is usually too narrow, so it needn't be nearer the real one than the gap without.", "Its values with spin–orbit coupling are our DFT code's without it, plus the changes that VASP finds in r²SCAN, since our DFT code can't add it with our PAW files that hold 4f electrons in the core.", "r²SCAN can choose the wrong magnetic order, or give one to a crystal that really has none."], "caution": "Some of these results are doubtful; see the notes after them.", "structure": {"cell": {"a": 7.307, "c": 6.408}, "sites": [["Pm", "2a", 0, 0, 0], ["Cm", "2c", 0, 0.5, 0.25], ["V", "2b", 0, 0, 0.5], ["V", "2d", 0, 0.5, 0.75], ["O", "8i", 0.1806, 0, 0.6697], ["O", "8i", 0.3193, 0, 0.0807]], "relaxed_in": "r²SCAN", "before_relaxation": {"source": "a guess, made by putting other elements into another crystal's structure, with its cell estimated from like compounds, by learned potentials and a fit to DFT's volumes", "space_group": "I-4m2", "cell": {"a": 7.354, "c": 6.46}, "sites": [["Pm", "2a", 0, 0, 0], ["Cm", "2c", 0, 0.5, 0.25], ["V", "2b", 0, 0, 0.5], ["V", "2d", 0, 0.5, 0.75], ["O", "8i", 0.1835, 0, 0.6721], ["O", "8i", 0.3188, 0, 0.0755]]}}, "values": {"formation_energy_eV_per_atom": -3.219, "energy_above_hull_meV_per_atom": 0, "band_gap_eV": 2.6, "gap_is_direct": true, "least_direct_gap_eV": 2.6, "density_g_per_cm3": 6.04, "volume_Å3_per_atom": 14.25, "magnetic_order_without_4f_moments": "ferromagnetic", "kind_of_order_is_decided_in_this_method": false, "net_moment_without_4f_moments_μB_per_formula_unit": 7.0, "band_gap_with_spin_orbit_eV": 1.99, "dimensions_of_bonding": 3, "is_polar": false, "nearest_neighbours_Å": {"V–O": 1.71, "Cm–O": 2.39, "Pm–O": 2.39}, "neighbours": {"Pm": "8 O (4 at 2.39 and 4 at 2.49 Å) [distorted PmO₈ triangular dodecahedron]", "Cm": "8 O (4 at 2.39 and 4 at 2.50 Å) [distorted CmO₈ triangular dodecahedron]", "V1": "4 O at 1.71 Å [VO₄ tetrahedron, angles 101 to 114°]", "V2": "4 O at 1.71 Å [VO₄ tetrahedron, angles 101 to 114°]", "O1": "1 V at 1.71 Å, 1 Cm at 2.39 Å and 1 Pm at 2.49 Å", "O2": "1 V at 1.71 Å, 1 Pm at 2.39 Å and 1 Cm at 2.50 Å"}, "shortest_distances_of_other_pairs_Å": {"Pm–V": 3.2, "Cm–V": 3.2, "Pm–Cm": 3.99, "V–V": 3.99}, "lowest_mixture_of_other_formulas": [{"formula": "Pm3CmV4O16", "space_group": "C222", "share_of_atoms": 0.5, "formation_energy_eV_per_atom": -3.243, "structure_is_by_analogy": true}, {"formula": "PmCm3V4O16", "space_group": "C222", "share_of_atoms": 0.5, "formation_energy_eV_per_atom": -3.195, "structure_is_by_analogy": true}], "energy_above_that_mixture_meV_per_atom": 0}, "notes_on_the_results": {"notes": ["Another state ties with parallel spins, which are shown by convention.", "Through its 8 O, Pm shares edges with 4 Cm and 2 V, and corners with 4 V. Through its 8 O, Cm shares edges with 4 Pm and 2 V, and corners with 4 V. Through its 4 O, V1 shares edges with 2 Pm, and corners with 4 Cm. Through its 4 O, V2 shares edges with 2 Cm, and corners with 4 Pm.", "The formation energy is relative to double hcp Pm, antiferromagnetic distorted double hcp Cm, bcc V and O₂ molecules.", "The relaxed crystal is itself among the listed phases, one built by analogy with a form of GdYV₂O₈.", "Promethium and curium have no stable isotopes, so this crystal is radioactive.", "The magnetic order is undecided, since the lowest states are too close to rank with confidence.", "The gap depends on the order: in r²SCAN and on the same k-points, another state, with opposed spins and no net moment, has a gap that is 0.13 eV wider.", "The band gap is direct, at Γ. Both edges of the gap belong to the majority spin.", "In VASP's r²SCAN, the gap with spin–orbit coupling is 1.72 eV, against 2.33 eV without it. Its band edges weren't searched for again with spin–orbit coupling, so its gap with that may be too wide."]}, "run_times": {"relaxation_and_ground_state": ["Our DFT code, r²SCAN single point, 8 runs (spin-polarised): from 21 s (12 atoms, 32 k-points, light settings) to 2.5 min (12 atoms, 256 k-points) on 4 vCPUs (Intel Xeon), summing to 9.2 min.", "Our DFT code, r²SCAN single point, 2 runs (spin-polarised): 1.8 min (24 atoms, 128 k-points) and 2.3 min (48 atoms, 4×4×4 k-mesh) on 16 vCPUs (Intel Xeon).", "Our DFT code, r²SCAN relaxation (12 atoms, 45 k-points, spin-polarised, 7 steps): 2.8 min on 4 vCPUs (Intel Xeon).", "Our DFT code, r²SCAN single point with band energies (12 atoms, 256 k-points, bands at 60 k-points, spin-polarised): 22 s on 16 vCPUs (AMD EPYC).", "Our DFT code, r²SCAN single point with band energies (12 atoms, 256 k-points, bands at 3 k-points, spin-polarised): 3.1 min on 4 vCPUs (Intel Xeon)."]}}